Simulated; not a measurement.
{"material": "amorphous SiO₂/largely crystalline HfO₂ with an oxide layer of 75% Sc and 25% Mo", "family": "dipole layers between amorphous silica and largely crystalline hafnia", "design": {"dopant": "Sc", "codopant": "Mo", "share": 25}, "added_cations_1e14_per_cm2": {"Mo": 1.81, "Sc": 5.44}, "method": "Learned potentials made this structure. NEP89 quenched the two films, and PET-MAD relaxed them, and then, with every mass set to 25 u, melted the middle of the stack at 5000 K, held it at 3200 K for 4.5 ps, cooled it to 1400 K in 9 ps and then to 100 K, and relaxed it. r²SCAN at 500 eV (PAW, Γ point, dipole correction) then relaxed it for up to 12 steps, towards 0.12 eV/Å. Atoms tagged 0 stayed where the potentials put them, and those tagged 2 moved as one body. The undoped stacks' and crystalline oxides' values were calculated beforehand in the DFT code, with the same PAW files. A threshold shift is the vacuum step of a blank, which is the same stack with a layer of HfO₂, less this stack's.", "check_against_measurements": "This method missed its check: for six elements, differences between mean shifts were 0.32 V off, where 0.25 was allowed and predicting no change gives 0.44. That supports a large change's direction, and not its size. The other quantities are unchecked. No measured shift was compared for Mo. Measured with Sc alone, in other stacks: −0.05 V for a whole film of its oxide, with fixed charge taken out (Adachi et al., ECS Transactions 11(4), 157, 2007).", "limits": "There is no silicon channel, gate metal or fixed charge, and the layer was put at the interface by hand. The potentials have no explicit long-range electrostatics. PET-MAD's energies favour large dipoles more than r²SCAN's do, so it probably exaggerates differences between layers. The slab's free faces can set its gap. The melt's height is fixed by an assumed volume for each oxide, which the added thickness mostly repeats.", "note": "This is one small glass. Its step scatters from glass to glass by 0.6 to 1.2 V, depending on the layer, so only the mean of many is a prediction. A state's shares are as the DFT code divides it among the atoms, and another division would give other shares.", "zero_of_the_shifts": "The blank only adds HfO₂ to HfO₂, which should shift nothing, yet its vacuum step lies 0.26 ± 0.05 V from that of the stack with no layer, for an unknown cause. So the zero of these shifts is unsure by about that much, and those from the blank were mostly more negative than the measured ones. This layer's mean shift is negative from the blank and positive from the stack with no layer, so the calculation doesn't show which way it moves a threshold.", "threshold_shift_of_all_cells_V": {"mean": -0.052, "standard_error": 0.078, "cells": 125, "mean_from_the_stack_with_no_layer": 0.204}, "r2SCAN": {"vacuum_step_hafnia_less_silica_eV": -0.829, "slab_gap_eV": 1.721, "highest_filled_state_shares": {"Si": 0.0, "O": 0.95, "Hf": 0.05, "Sc": 0.0, "Mo": 0.0}, "lowest_empty_state_shares": {"Si": 0.01, "O": 0.39, "Hf": 0.02, "Sc": 0.02, "Mo": 0.56}, "threshold_shift_V": -0.564, "largest_force_left_eV_per_angstrom": 0.087, "dopants": {"Mo": {"effective_coordination_number": 4.96, "oxygen_bond_angstrom": 1.876, "share_of_its_oxygens_on_Si": 0.17, "share_of_its_oxygens_on_Hf": 0.58}, "Sc": {"effective_coordination_number": 4.48, "oxygen_bond_angstrom": 2.047, "share_of_its_oxygens_on_Si": 0.38, "share_of_its_oxygens_on_Hf": 0.43}}, "Si_O_Si_bridges": 43, "oxygens_on_one_Si": 10, "O_O_bonds": 0}, "structure_from_the_learned_potentials": {"cell_angstrom": [10.5, 10.5, 29.0], "elements": "Si O O O O O O O O O Si Si O Si O O O O O Si O O Si Si Si O O Si O O O O O Si Si Si Si O O O Si O Si O O Si O Si O O O O O O O Si Si O O Si O Si Si O O Si O O O O O Si Hf Hf O Hf Hf O O O Hf O Hf O O O O O O O O O O O Hf Hf O O O O O O O O O O O Hf O O O Hf O Hf Hf O Hf O O Hf O Hf Hf O O Hf O O Hf O O Hf Hf O Hf O O O Hf O Hf O O Hf Sc Sc O O O Sc O Sc Sc O O Mo Mo O O O O Sc O O O O O", "tags": "01001000000011111010000110011010001111010101011010101011001001100001111011121212221222222221112211222112122112121211121212221112211121211112122111111111111111111111111", "positions_angstrom": [[1.001, 0.464, 6.288], [0.742, 9.067, 9.936], [0.733, 9.462, 5.662], [10.414, 1.648, 5.947], [2.793, 7.312, 10.168], [9.079, 9.995, 8.626], [3.467, 5.588, 7.501], [7.79, 6.24, 5.3], [2.524, 7.428, 5.675], [0.857, 7.606, 7.613], [3.625, 1.691, 6.752], [9.263, 5.832, 5.883], [7.999, 0.537, 12.208], [4.226, 8.034, 10.323], [4.343, 8.814, 11.782], [6.472, 2.619, 12.335], [9.022, 5.663, 12.399], [1.061, 4.887, 7.85], [2.625, 9.517, 14.326], [0.24, 6.236, 8.243], [2.949, 3.075, 7.239], [9.174, 3.035, 7.98], [0.988, 7.881, 6.011], [9.376, 4.486, 11.373], [2.043, 4.055, 11.178], [4.939, 6.402, 5.352], [7.831, 2.153, 5.922], [1.238, 1.14, 11.604], [0.256, 6.563, 9.818], [4.55, 7.909, 7.432], [4.733, 0.836, 10.705], [6.599, 3.22, 7.98], [0.977, 0.293, 7.894], [2.572, 4.368, 8.113], [7.789, 2.064, 11.642], [0.101, 10.319, 9.162], [1.234, 7.649, 10.542], [7.541, 9.101, 10.525], [10.41, 6.859, 5.29], [6.647, 8.822, 13.01], [3.802, 6.824, 6.467], [7.729, 2.154, 10.035], [9.294, 2.764, 6.356], [8.44, 4.562, 9.988], [5.089, 1.95, 6.084], [7.87, 9.416, 12.094], [2.749, 4.159, 9.704], [7.906, 3.385, 8.957], [2.094, 2.484, 11.604], [3.947, 0.714, 7.985], [2.387, 10.454, 11.719], [9.305, 6.053, 7.507], [0.26, 0.986, 10.313], [6.349, 5.993, 7.462], [0.466, 4.387, 11.074], [4.019, 10.426, 11.859], [7.565, 9.588, 8.956], [6.233, 4.165, 5.525], [1.131, 7.659, 12.135], [6.339, 5.727, 5.856], [6.504, 0.295, 8.73], [4.921, 0.249, 9.165], [6.08, 7.825, 14.164], [2.498, 0.951, 5.84], [7.126, 8.416, 7.937], [6.422, 2.822, 6.393], [9.533, 4.225, 5.631], [9.102, 2.987, 12.1], [5.463, 7.126, 9.752], [4.501, 0.557, 13.353], [4.284, 9.304, 9.363], [5.906, 7.376, 8.167], [1.752, 3.28, 19.522], [8.748, 5.327, 19.644], [7.403, 7.379, 15.031], [8.654, 7.016, 23.281], [5.172, 8.372, 19.236], [1.65, 8.27, 21.696], [3.402, 1.923, 19.361], [1.654, 0.296, 21.891], [3.403, 9.682, 22.18], [5.153, 8.27, 21.698], [7.286, 6.878, 17.189], [10.406, 5.866, 23.704], [3.403, 3.059, 23.651], [8.653, 5.544, 21.895], [10.403, 8.306, 23.653], [5.152, 3.02, 21.695], [6.899, 3.058, 23.651], [6.903, 8.309, 23.656], [3.404, 0.619, 23.705], [1.462, 9.165, 17.898], [3.424, 4.393, 20.011], [8.576, 5.177, 17.693], [3.404, 4.431, 22.18], [10.403, 9.681, 22.183], [10.18, 6.915, 19.658], [2.854, 4.923, 12.266], [10.404, 3.058, 23.649], [6.902, 0.619, 23.71], [1.654, 3.021, 21.695], [6.799, 9.419, 20.082], [10.426, 4.175, 20.016], [3.404, 5.868, 23.707], [5.298, 6.808, 17.815], [8.652, 8.27, 21.698], [5.155, 0.295, 21.891], [9.82, 1.495, 17.519], [3.088, 7.038, 19.081], [5.152, 5.545, 21.892], [2.921, 5.642, 15.785], [6.903, 9.681, 22.185], [6.773, 8.797, 17.703], [1.655, 7.016, 23.278], [5.252, 3.166, 19.545], [0.424, 0.816, 12.986], [6.578, 0.34, 17.59], [8.652, 0.294, 21.896], [4.671, 9.939, 18.025], [5.154, 1.766, 23.278], [9.504, 5.278, 15.267], [8.653, 1.767, 23.28], [5.153, 7.016, 23.281], [6.902, 5.87, 23.705], [8.612, 0.043, 18.172], [2.83, 0.229, 18.502], [1.244, 3.534, 14.374], [10.404, 0.619, 23.705], [1.654, 1.768, 23.278], [7.969, 2.523, 17.256], [10.417, 9.479, 20.082], [1.376, 7.992, 19.651], [6.902, 4.432, 22.18], [1.002, 1.553, 18.593], [10.404, 4.432, 22.179], [6.134, 1.533, 19.007], [6.952, 4.325, 20.059], [4.697, 3.572, 14.432], [8.633, 8.708, 19.39], [1.656, 5.546, 21.888], [3.787, 5.169, 14.001], [3.399, 8.31, 23.65], [8.652, 3.02, 21.696], [3.619, 5.5, 17.831], [0.99, 4.662, 15.916], [9.181, 6.881, 13.906], [4.917, 4.064, 17.836], [9.194, 8.736, 12.724], [7.507, 6.948, 19.318], [10.306, 2.253, 14.338], [8.115, 2.828, 14.658], [0.716, 9.165, 13.262], [6.01, 2.236, 14.156], [5.172, 6.582, 13.71], [9.125, 7.956, 17.402], [4.053, 10.234, 15.07], [8.272, 3.991, 16.08], [10.198, 3.143, 16.378], [3.254, 9.461, 20.017], [5.081, 8.716, 15.183], [6.825, 4.967, 15.964], [10.484, 9.019, 16.516], [0.167, 8.024, 14.819], [10.262, 0.506, 15.858], [5.794, 0.782, 15.691], [1.822, 4.403, 17.828], [3.149, 0.554, 16.342]]}, "structure_after_r2SCAN": {"cell_angstrom": [10.5, 10.5, 29.0], "elements": "Si O O O O O O O O O Si Si O Si O O O O O Si O O Si Si Si O O Si O O O O O Si Si Si Si O O O Si O Si O O Si O Si O O O O O O O Si Si O O Si O Si Si O O Si O O O O O Si Hf Hf O Hf Hf O O O Hf O Hf O O O O O O O O O O O Hf Hf O O O O O O O O O O O Hf O O O Hf O Hf Hf O Hf O O Hf O Hf Hf O O Hf O O Hf O O Hf Hf O Hf O O O Hf O Hf O O Hf Sc Sc O O O Sc O Sc Sc O O Mo Mo O O O O Sc O O O O O", "tags": "01001000000011111010000110011010001111010101011010101011001001100001111011121212221222222221112211222112122112121211121212221112211121211112122111111111111111111111111", "positions_angstrom": [[1.001, 0.464, 6.288], [0.707, 9.064, 9.922], [0.733, 9.462, 5.662], [10.414, 1.648, 5.947], [2.754, 7.308, 10.106], [9.079, 9.995, 8.626], [3.467, 5.588, 7.501], [7.79, 6.24, 5.3], [2.524, 7.428, 5.675], [0.857, 7.606, 7.613], [3.625, 1.691, 6.752], [9.263, 5.832, 5.883], [7.888, 0.644, 12.231], [4.19, 8.017, 10.289], [4.227, 8.777, 11.753], [6.258, 2.686, 12.132], [9.016, 5.771, 12.226], [1.061, 4.887, 7.85], [2.419, 9.519, 14.405], [0.24, 6.236, 8.243], [2.949, 3.075, 7.239], [9.174, 3.035, 7.98], [0.988, 7.881, 6.011], [9.306, 4.516, 11.308], [1.933, 4.017, 11.111], [4.939, 6.402, 5.352], [7.831, 2.153, 5.922], [1.185, 1.142, 11.572], [0.239, 6.548, 9.818], [4.55, 7.909, 7.432], [4.674, 0.782, 10.714], [6.599, 3.22, 7.98], [0.977, 0.293, 7.894], [2.572, 4.368, 8.113], [7.641, 2.136, 11.601], [0.09, 10.325, 9.153], [1.21, 7.652, 10.527], [7.495, 9.149, 10.516], [10.41, 6.859, 5.29], [6.499, 8.977, 12.914], [3.802, 6.824, 6.467], [7.766, 2.137, 10.004], [9.294, 2.764, 6.356], [8.342, 4.594, 9.956], [5.089, 1.95, 6.084], [7.77, 9.527, 12.067], [2.732, 4.122, 9.691], [7.906, 3.385, 8.957], [2.074, 2.467, 11.584], [3.947, 0.714, 7.985], [2.288, 10.424, 11.666], [9.305, 6.053, 7.507], [0.224, 1.014, 10.268], [6.349, 5.993, 7.462], [0.347, 4.243, 10.916], [3.91, 10.384, 11.857], [7.565, 9.588, 8.956], [6.233, 4.165, 5.525], [1.09, 7.677, 12.115], [6.339, 5.727, 5.856], [6.504, 0.295, 8.73], [4.914, 0.238, 9.169], [5.844, 7.94, 13.984], [2.498, 0.951, 5.84], [7.126, 8.416, 7.937], [6.422, 2.822, 6.393], [9.533, 4.225, 5.631], [8.923, 3.077, 12.125], [5.445, 7.112, 9.745], [4.291, 0.501, 13.348], [4.298, 9.283, 9.33], [5.906, 7.376, 8.167], [1.283, 3.362, 19.181], [8.282, 5.358, 19.312], [7.169, 7.437, 14.82], [8.178, 7.103, 22.909], [4.635, 8.4, 18.851], [1.175, 8.357, 21.325], [2.92, 2.026, 19.047], [1.178, 0.383, 21.52], [2.927, 9.77, 21.809], [4.677, 8.358, 21.327], [6.853, 6.907, 16.898], [9.931, 5.953, 23.333], [2.927, 3.146, 23.28], [8.178, 5.631, 21.523], [9.928, 8.393, 23.282], [4.676, 3.107, 21.324], [6.424, 3.145, 23.279], [6.427, 8.396, 23.284], [2.929, 0.706, 23.333], [1.007, 9.281, 17.592], [2.97, 4.505, 19.632], [8.172, 5.276, 17.372], [2.928, 4.518, 21.808], [9.928, 9.768, 21.811], [9.764, 6.943, 19.342], [2.619, 5.013, 12.161], [9.928, 3.145, 23.278], [6.427, 0.706, 23.338], [1.178, 3.108, 21.324], [6.282, 9.536, 19.679], [9.954, 4.219, 19.659], [2.928, 5.956, 23.336], [4.864, 6.807, 17.523], [8.177, 8.358, 21.327], [4.68, 0.382, 21.519], [9.358, 1.599, 17.247], [2.679, 7.177, 18.753], [4.676, 5.632, 21.52], [2.567, 5.685, 15.507], [6.427, 9.768, 21.813], [6.301, 8.815, 17.414], [1.179, 7.103, 22.907], [4.773, 3.231, 19.188], [0.314, 0.81, 12.9], [6.198, 0.349, 17.405], [8.177, 0.381, 21.524], [4.077, 9.872, 17.353], [4.678, 1.853, 22.907], [9.113, 5.285, 14.984], [8.177, 1.854, 22.908], [4.677, 7.103, 22.909], [6.426, 5.957, 23.333], [8.189, 0.085, 17.864], [2.341, 0.371, 18.132], [0.826, 3.533, 14.077], [9.928, 0.706, 23.334], [1.179, 1.855, 22.907], [7.558, 2.65, 17.07], [9.953, 9.54, 19.719], [0.897, 8.065, 19.305], [6.426, 4.519, 21.808], [0.545, 1.627, 18.294], [9.929, 4.519, 21.808], [5.553, 1.524, 18.732], [6.469, 4.38, 19.686], [4.39, 3.62, 14.188], [8.147, 8.744, 19.091], [1.18, 5.633, 21.517], [3.606, 5.293, 13.829], [2.924, 8.397, 23.279], [8.177, 3.107, 21.325], [3.172, 5.545, 17.548], [0.612, 4.694, 15.578], [8.958, 6.963, 13.755], [4.44, 4.088, 17.462], [9.082, 8.829, 12.668], [7.061, 6.985, 19.034], [9.924, 2.246, 14.092], [7.664, 2.82, 14.468], [0.625, 9.184, 13.216], [5.62, 2.215, 13.9], [5.009, 6.666, 13.469], [8.671, 8.011, 17.157], [3.785, 10.295, 15.2], [7.863, 4.048, 15.792], [9.792, 3.191, 16.093], [2.9, 9.601, 19.616], [4.876, 8.753, 15.02], [6.422, 5.037, 15.658], [9.992, 9.123, 16.286], [-0.06, 8.014, 14.723], [9.783, 0.574, 15.602], [5.482, 0.871, 15.553], [1.352, 4.499, 17.511], [2.738, 0.94, 16.107]]}, "run_times": ["melt and quench of 2 cells with the learned potential PET-MAD, 64 runs (167 atoms): 2,486 to 5,265 s each on 4 vCPUs (AMD EPYC, Intel Xeon).", "r²SCAN relaxation, 127 runs (167 atoms): 100 to 968 s each on 16 vCPUs (AMD EPYC, Intel Xeon).", "HSE06 single point, 4 runs (167 atoms): 435 to 449 s each on 16 vCPUs (AMD EPYC)."]}